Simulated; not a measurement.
{"formula": "V4SnC2Sb", "space_group": "P-6m2", "property": "relaxed structure and formation energy", "method": {"name": "r²SCAN", "program": "dft", "known_error": "On magnetic metals in our tests, it missed measured formation enthalpies by 0.08 eV per atom and volumes by 2% on average. Its competing phases and elements may have used any of our builds. Put on one zero, their energies agreed within 0.13 meV per atom in nine of ten, but about one magnetic run in fifty ended in another state."}, "notes": ["A learned potential took the relaxation's first steps, and DFT finished it. No distortion of lower symmetry was looked for, except any that an order of spins or orbitals brings, so the crystal may be unstable against one.", "The values with spin–orbit coupling rest on a further run, with no atom moved and the spins started along c. All the others leave it out.", "The hull is built from a list of measured and predicted phases of these elements, in the same method. Most of those were relaxed by a learned potential and then loosely by DFT, which in a few left the potential's cell as it was.", "In our tests the cohesive energies of 22 transition metals missed by 0.4 eV per atom on average, and a compound carries its elements' errors in proportion.", "The states at the Fermi level are averaged over about 0.1 eV.", "A label such as V1 counts that element's sites, in the structure's order.", "Our list of phases has no other structure of this formula, so none was compared.", "r²SCAN puts grey tin, the reference for Sn, about 0.1 eV per atom too far below white tin, the metal (against the real difference in Mehl et al., arXiv:2010.07168). So a metal's formation energy can be about 0.1 eV too high for each Sn atom, as our fit to measured intermetallics also finds, with a wide scatter. That changes its energy above the hull only where elemental Sn is a competing phase.", "r²SCAN can give a metal moments that are too large, or that the real one lacks, and can choose the wrong order."], "caution": "Some of these results are doubtful; see the notes after them.", "values": {"formation_energy_eV_per_atom": -0.367, "energy_above_hull_meV_per_atom": 90, "cohesive_energy_eV_per_atom": 5.33, "band_gap_eV": 0.0, "states_at_fermi_level_per_eV_per_atom": 0.62, "unenhanced_sommerfeld_coefficient_mJ_per_K2_per_mol_of_atoms": 1.47, "density_g_per_cm3": 7.15, "volume_Å3_per_atom": 13.58, "magnetic_order": "ferrimagnetic", "kind_of_order_is_decided_in_this_method": false, "net_moment_μB_per_formula_unit": 0.12, "formation_energy_with_spin_orbit_eV_per_atom": -0.366, "band_gap_with_spin_orbit_eV": 0.0, "dimensions_of_bonding": 3, "is_polar": false, "nearest_neighbours_Å": {"V–C": 2.06, "V–Sb": 2.84, "V–Sn": 2.88}, "neighbours": {"V1": "3 C at 2.06 Å, 9 V (3 at 2.66 and 6 at 3.14 Å) and 3 Sb at 2.84 Å", "V2": "3 C at 2.06 Å, 9 V (3 at 2.66 and 6 at 3.14 Å) and 3 Sn at 2.88 Å", "Sn": "6 V at 2.88 Å and 6 Sn at 3.14 Å [anticuboctahedron]", "C": "6 V at 2.06 Å [CV₆ octahedron, angles 81 to 99°]", "Sb": "6 V at 2.84 Å and 6 Sb at 3.14 Å [anticuboctahedron]"}, "lowest_mixture_of_other_formulas": [{"formula": "V6C5", "space_group": "P3_112", "share_of_atoms": 0.344, "formation_energy_eV_per_atom": -0.662, "structure_is_from": "the Materials Project"}, {"formula": "V2C", "space_group": "Pnma", "share_of_atoms": 0.281, "formation_energy_eV_per_atom": -0.572, "structure_is_by_analogy": true}, {"formula": "VSb", "space_group": "Cmcm", "share_of_atoms": 0.25, "formation_energy_eV_per_atom": -0.275, "structure_is_from": "the Materials Project"}, {"formula": "Sn", "share_of_atoms": 0.125}], "energy_above_that_mixture_meV_per_atom": 90}, "structure": {"cell": {"a": 3.139, "c": 12.736}, "sites": [["V", "2g", 0, 0, 0.3288], ["V", "2h", "1/3", "2/3", 0.1757], ["Sn", "1a", 0, 0, 0], ["C", "2i", "2/3", "1/3", 0.2524], ["Sb", "1d", "1/3", "2/3", 0.5]], "relaxed_in": "r²SCAN", "before_relaxation": {"source": "a calculated one from the Open Quantum Materials Database", "space_group": "P-6m2", "cell": {"a": 3.148, "c": 12.725}, "sites": [["V", "2g", 0, 0, 0.3289], ["V", "2h", "1/3", "2/3", 0.1764], ["Sn", "1a", 0, 0, 0], ["C", "2i", "2/3", "1/3", 0.2528], ["Sb", "1d", "1/3", "2/3", 0.5]]}}, "notes_on_the_results": {"notes": ["Another order lies about as low in the rougher runs, and the net moment is small, so the kind of order isn't decided.", "Through its 3 C, each V shares edges with 3 V, and corners with 9 V (V–C–V 99 to 180°). That count leaves out Sn and Sb.", "The formation energy is relative to bcc V, grey Sn, graphite and rhombohedral Sb.", "The V₂C in the mixture lies 9 meV per atom below a measured form, which is in space group Pbcn (COD 1533881).", "Its states at the Fermi level have no value with spin–orbit coupling, since the ground state and the further runs with it and without it don't all have the same net moment, which may or may not be the coupling's doing."]}, "run_times": {"relaxation_and_ground_state": ["The learned potential PET-OMat, first guess at the structure, which DFT may not use (8 atoms): 13 s on 4 vCPUs (AMD EPYC).", "r²SCAN single point, 3 runs (8 atoms, spin-polarised): from 51 s to 1.8 min (both of those: 363 k-points, light settings) on 4 vCPUs (AMD EPYC), summing to 4.1 min.", "r²SCAN relaxation, 4 runs (spin-polarised): from 12 s (8 atoms, 432 k-points, 6 steps) to 42 s (16 atoms, 512 k-points, 5 steps) on 16 vCPUs, summing to 2.0 min.", "r²SCAN single point, 12 runs: from 9 s (8 atoms, 363 k-points, light settings) to 35 s (8 atoms, 1,024 k-points, spin-polarised) on 4 vCPUs (AMD EPYC), summing to 4.0 min.", "r²SCAN single point, 9 runs (spin-polarised): from 13 s (16 atoms, 216 k-points, light settings) to 30 s (16 atoms, 512 k-points) on 16 vCPUs, summing to 2.8 min.", "r²SCAN relaxation (8 atoms, 432 k-points, spin-polarised, 6 steps): 1.7 min on 16 vCPUs (AMD EPYC).", "r²SCAN single point with band energies (8 atoms, 1,024 k-points, bands at 204 k-points, spin-polarised): 19 s on 16 vCPUs (AMD EPYC).", "r²SCAN single point with density of states (8 atoms, 243 k-points, 1,944-point k-mesh for the density of states, spin-polarised): 13 s on 16 vCPUs (AMD EPYC).", "r²SCAN+SOC single point with density of states (8 atoms, 243 k-points, 1,944-point k-mesh for the density of states): 21 s on 16 vCPUs (AMD EPYC).", "Together these used 2.5 vCPU-hours."]}}